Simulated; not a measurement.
{"formula": "In2Te3", "space_group": "I4_1md", "property": "Raman spectrum", "method": {"name": "harmonic modes at Γ, from force constants by displacements in r²SCAN+rVV10, and Born charges and Raman tensors by perturbation theory in r²SCAN, with Placzek's formula for a powder's areas at 532 nm and 300 K, off resonance", "program": "The DFT code, with our own scripts for the modes, their symmetries and their areas", "known_error": "In our tests on 40 insulators, half of 110 measured Raman lines were met within 1.4%, and nine in ten within 7%; the line of largest area was the one that is measured strongest in 8 of 10 crystals (whose spectra we took from memory), and no efficiency was set against a measured one."}, "notes": ["Strongest means of largest area. Widths aren't calculated, and a narrow line may stand taller.", "Only a few kinds of bond are examined in naming a mode's motion, so it may also stretch others.", "Polar modes are given at their transverse frequencies, with only the Raman area that is scattered within about 15 cm⁻¹ of those. Their longitudinal and oblique waves scatter at other frequencies, and are left out of the lines, the total and the shares.", "Stability away from Γ wasn't calculated.", "The values leave out spin–orbit coupling.", "The remaining notes are on the crystal's structure and ground state.", "The gap in r²SCAN+rVV10 is typically 20 to 30% too narrow, by our tests.", "With spin–orbit coupling a gap in r²SCAN+rVV10 is usually too narrow, so it needn't be nearer the real one than the gap without."], "caution": "Some of these results are doubtful; see the notes after them.", "values": {"lines_allowed_by_symmetry": 18, "strongest_line_cm-1": 121, "strongest_line_percent_of_area": 66, "strongest_line_efficiency_1e-9_per_cm_per_sr": 6900, "total_efficiency_1e-9_per_cm_per_sr": 10000, "lines": [{"frequency_cm-1": 26, "symmetry": "B2", "area_percent_of_strongest": null, "kinetic_energy_and_motion": "Te 54%, In 46%"}, {"frequency_cm-1": 28, "symmetry": "E", "area_percent_of_strongest": null, "kinetic_energy_and_motion": "Te 89%"}, {"frequency_cm-1": 35, "symmetry": "E", "area_percent_of_strongest": null, "kinetic_energy_and_motion": "Te 54%, In 46%"}, {"frequency_cm-1": 47, "symmetry": "B1", "area_percent_of_strongest": null, "kinetic_energy_and_motion": "Te 68%, In 32%"}, {"frequency_cm-1": 49, "symmetry": "E", "area_percent_of_strongest": null, "kinetic_energy_and_motion": "Te 67%, In 33%"}, {"frequency_cm-1": 74, "symmetry": "A1", "area_percent_of_strongest": 12, "kinetic_energy_and_motion": "Te 56%, In 44%"}, {"frequency_cm-1": 101, "symmetry": "B1", "area_percent_of_strongest": 5, "kinetic_energy_and_motion": "Te 68%, In 32%"}, {"frequency_cm-1": 121, "symmetry": "A1", "area_percent_of_strongest": 100, "kinetic_energy_and_motion": "Te 96%"}, {"frequency_cm-1": 124, "symmetry": "E", "area_percent_of_strongest": 2, "kinetic_energy_and_motion": "Te 83%, In 17%"}, {"frequency_cm-1": 127, "symmetry": "B2", "area_percent_of_strongest": "<1", "kinetic_energy_and_motion": "In 54%, Te 46%; stretches In–Te"}, {"frequency_cm-1": 136, "symmetry": "B1", "area_percent_of_strongest": 3, "kinetic_energy_and_motion": "Te 93%"}, {"frequency_cm-1": 142, "symmetry": "E", "area_percent_of_strongest": 4, "kinetic_energy_and_motion": "Te 60%, In 40%; stretches In–Te"}, {"frequency_cm-1": 153, "symmetry": "A1", "area_percent_of_strongest": 8, "kinetic_energy_and_motion": "Te 57%, In 43%; stretches In–Te"}, {"frequency_cm-1": 163, "symmetry": "E", "area_percent_of_strongest": 4, "kinetic_energy_and_motion": "In 55%, Te 45%; stretches In–Te"}, {"frequency_cm-1": 168, "symmetry": "B1", "area_percent_of_strongest": 6, "kinetic_energy_and_motion": "In 67%, Te 33%; stretches In–Te"}, {"frequency_cm-1": 188, "symmetry": "E", "area_percent_of_strongest": "<1", "kinetic_energy_and_motion": "In 61%, Te 39%; stretches In–Te"}, {"frequency_cm-1": 198, "symmetry": "B1", "area_percent_of_strongest": 2, "kinetic_energy_and_motion": "In 62%, Te 38%; stretches In–Te"}, {"frequency_cm-1": 205, "symmetry": "A1", "area_percent_of_strongest": 4, "kinetic_energy_and_motion": "In 72%, Te 28%; stretches In–Te"}], "optical_modes_by_where_symmetry_allows_them": {"Raman": "5B1 + 2B2", "Raman and infrared": "4A1 + 7E", "neither Raman nor infrared": "2A2"}, "mean_electronic_permittivity": 6.59}, "structure": {"cell": {"a": 8.071, "c": 12.424}, "sites": [["In", "8b", 0, 0.2342, 0], ["Te", "4a", 0, 0, 0.6119], ["Te", "8b", 0, 0.2385, 0.2251]], "relaxed_in": "r²SCAN+rVV10", "starting_structure": "a calculated one from the Alexandria database"}, "ground_state": {"method": "r²SCAN+rVV10", "program": "dft", "energy_above_hull_meV_per_atom": 39, "magnetic_order": "none"}, "notes_on_the_results": {"notes": ["Its lines under 50 cm⁻¹ aren't counted among the strongest, in the shares or in the efficiencies. They lie close to the laser's own line, and their areas go nearly as the inverse square of an unsure frequency. As calculated, and in percent of the strongest line above 50 cm⁻¹, those areas are 2 at 26, 9 at 28, 1 at 35, under 1 at 47 and under 1 at 49 cm⁻¹.", "In the vibration at 121 cm⁻¹, with the largest move of an atom taken as 0.1 Å, the first-order changes of length include +0.02 to +0.07 Å for In–Te (2.75 to 2.85 Å long, and changing most at 2.75).", "For the three strongest lines above 50 cm⁻¹, the sites with at least 15% of the kinetic energy are: Te2 (57%) and Te1 (39%) in the A1 line at 121 cm⁻¹; In (44%), Te2 (30%) and Te1 (26%) in the A1 line at 74 cm⁻¹; Te2 (57%) and In (43%) in the A1 line at 153 cm⁻¹. An element's sites are numbered in the structure's order.", "With a least direct gap of only 1.66 eV in r²SCAN+rVV10, the Raman strengths are rough, and in our test a gap of 1.2 eV gave ZnO the wrong strongest line. They grow fast as a gap narrows, so any error in the gap shows in them, and a laser of 2.33 eV that is near the real gap, or above it, gives other strengths, by resonance.", "The remaining notes are on the crystal's structure and ground state.", "The crystal lies 39 meV per atom above another structure of this formula, one from our own calculations in space group Cc."]}, "run_times": {"this_property": ["r²SCAN+rVV10 finite-difference Γ-point phonons with their ground state (10 atoms, 75 k-points): 75 s on 16 vCPUs (AMD EPYC).", "r²SCAN DFPT permittivity and Born charges with their ground state (10 atoms, 75 k-points, further k-points of its own for the field's response): 66 s on 16 vCPUs (AMD EPYC).", "r²SCAN DFPT Raman tensors and χ⁽²⁾ with their ground state (10 atoms, 3×3×3 k-mesh, 6×6×6 k-mesh for the density and further k-points of its own for the field's response): 7.0 min on 16 vCPUs (AMD EPYC).", "Together these used 2.5 vCPU-hours."]}}